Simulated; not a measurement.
{"step": "H in the O vacancy → the vacancy + H on a nearby anion, in a cell of charge +1", "site": "a vacancy of O", "place": "6.0 Å into the amorphous Al₂O₃ from interface 1, SnO(001) under amorphous Al₂O₃", "stack": "amorphous Al₂O₃ on SnO(001)", "series": ["the reactions of one O vacancy (at O198, a vacancy of O) in a stack of amorphous Al₂O₃ on SnO(001), by the reagent", "the step H in the O vacancy → the vacancy + H on a nearby anion, in a cell of charge +1, at the O vacancy of amorphous Al₂O₃ in a stack of amorphous Al₂O₃ on SnO(001), by its depth at interface 1, SnO(001) under amorphous Al₂O₃"], "model": "The clean cell has 221 atoms and is 10.7 × 10.7 Å in the plane. It repeats 15 Å of SnO and 13 Å of amorphous Al₂O₃, with no vacuum. The periodic stack has 15 Å of SnO(001), at its own lattice, and 13 Å of amorphous Al₂O₃, with two abrupt interfaces and no hydrogen. The glass was melted and quenched between the crystal's faces, with springs to keep the crystal whole, on the learned potential NEP89, and then annealed on the learned potential PET-MAD, while a restraint kept the layers from polarising along the normal. This one was chosen from 8 that r²SCAN+rVV10 relaxed, by their energies, gaps, built-in fields and odd coordinations. r²SCAN+rVV10 aged it by keeping whichever of 350 local disturbances lowered it, and relaxed its atoms and its period. Every Sn keeps its four O neighbours, and the outer ones' lone pairs face the glass. Three of those bond to Al, at 2.65 to 2.96 Å, and no other bond crosses. The disorder of so small a cell leaves a built-in field of about 0.2 V/nm in the SnO, in r²SCAN+rVV10. It is one model of many possible local structures.", "method": "Plane-wave PAW DFT in our DFT code, with waves that fade out about a cutoff of 510 eV and end at 561, the one k-point (¼, ¼, ¼) and 0.01 eV of Gaussian smearing. A model of springs sketched routes for this step, with its possible partners and the sides from which they meet. A learned potential followed those, and proposed 4 routes. The meta-GGA r²SCAN took a single point at each one's top, and relaxed the ends of each, with all atoms free in a fixed lattice. It ran a climbing-image nudged elastic band of five inner images on 2 of them, and the one with about the lowest top is given, with a preference for the named bonds and for low ends. The screened hybrid HSE06 then relaxed that route's ends and band again. The values in the double range-separated hybrid HISS are single points on HSE06's structures. In this stack r²SCAN has rVV10 and HSE06 has D3(BJ), and the others have no dispersion. A charge's periodic images are removed by this study's own solution of Komsa and Pasquarello's model for layered dielectrics. A band edge is the bulk's in the same functional, lined up by the potential in its layer. Every functional's start, top and end were solved with a search for lower electronic states. This is one step at one site of one model, and another mechanism can be lower. The energies have no vibrations, tunnelling or temperature.", "known_errors": "Against 10 measured activation energies of H₂'s reaction with dangling bonds and of the H's loss, with zero-point terms, HSE06 was 0.35 eV off on average (16% of their size). That missed our marks, but beat predicting no change between like cases. The others' mean misses were: HISS 0.36 eV (17%), r²SCAN 0.39 eV (18%). At the Si and Ge of a channel, its barriers counted from H₂ in the gas were on average 0.33 eV too low (21%), and its energies to free an H atom 0.48 eV too high (18%). Some of the measured barriers count from H₂ dissolved in the oxide, which could move that first error by 0.1 eV (6%) either way. Those are all in Si, SiGe, SiC or SiO₂, and no other material's, passivant's or step's energy was checked. In 162 cases drawn at random, a wider search from another seed found a top over 0.1 eV lower in r²SCAN for 11, by up to 1.05 eV (65% of its barrier). In 124 cases, VASP's r²SCAN barrier on the same structures differed by 0.01 eV on average (0.9%).", "conventions": "The reaction energy is the end's less the start's. Each is this route's own local minimum, with the reactants or the products side by side, and their lowest form can lie well under it. Atoms keep their numbers in the clean stack, but for added ones and the site's own H, which follow those, and z runs across the layers. Each near atom is given in one periodic image, so a bond may cross the cell's edge. An IAO charge is an atom's charge in our DFT code's intrinsic atomic orbitals. This thin cell's gap is wider than the bulk's, so it can hold a carrier on atoms that it would leave in a thick layer.", "bonds_in_HSE06": {"broken": ["Al122–H222", "Al126–O161", "Al126–H222", "Al135–O161"], "formed": ["Al120–O152", "O161–H222"]}, "barrier_eV": {"HSE06": 2.62, "HISS": 2.88, "r²SCAN": 2.57}, "reverse_barrier_eV": {"HSE06": 0.29, "HISS": 0.35, "r²SCAN": 0.2}, "reaction_energy_eV": {"HSE06": 2.34, "HISS": 2.53, "r²SCAN": 2.37}, "agreement_of_the_functionals": {"spread_of_the_barrier": "0.31 eV, or 12% of HSE06's barrier", "all_give_the_reaction_energy_one_sign": true}, "paths": {"HSE06": {"distance_along_it_angstrom": [0.0, 0.29, 0.75, 1.22, 1.65, 2.15, 2.64], "uncorrected_energy_eV": [0.0, 0.06, 0.6, 1.71, 2.62, 2.37, 2.36], "lengths_angstrom": {"Al120–O152": [2.68, 2.68, 2.66, 2.62, 2.57, 2.37, 2.13], "Al122–H222": [1.83, 1.94, 2.35, 2.72, 3.01, 3.22, 3.21], "Al126–O161": [2.15, 2.21, 2.33, 2.42, 2.44, 2.56, 2.54], "Al126–H222": [1.69, 1.69, 1.67, 1.71, 1.84, 2.06, 2.08], "Al135–O161": [1.96, 1.93, 1.9, 1.96, 2.11, 2.28, 2.42], "O161–H222": [2.64, 2.53, 2.19, 1.75, 1.25, 0.99, 0.99]}}, "r²SCAN": {"distance_along_it_angstrom": [0.0, 0.34, 0.81, 1.19, 1.69, 2.12, 2.65], "uncorrected_energy_eV": [0.0, 0.08, 0.67, 1.58, 2.57, 2.41, 2.39], "lengths_angstrom": {"Al120–O152": [2.64, 2.63, 2.59, 2.55, 2.5, 2.31, 2.1], "Al122–H222": [1.82, 1.94, 2.36, 2.68, 3.02, 3.2, 3.18], "Al126–O161": [2.13, 2.21, 2.33, 2.4, 2.44, 2.55, 2.53], "Al126–H222": [1.7, 1.7, 1.68, 1.72, 1.85, 2.04, 2.06], "Al135–O161": [1.98, 1.94, 1.91, 1.97, 2.15, 2.33, 2.5], "O161–H222": [2.63, 2.52, 2.17, 1.8, 1.24, 1.01, 1.0]}}}, "hydrogen's_vibrations_in_r²SCAN": {"moving_atoms_with_all_others_held": ["H222"], "harmonic_modes_per_cm": {"start": [730, 999, 1671], "top": ["1099i", 944, 1450], "end": [711, 1215, 2777]}, "zero_point_energy_to_add_eV": {"barrier": {"H": -0.062, "D": -0.044}, "reverse_barrier": {"H": -0.143, "D": -0.101}, "reaction_energy": {"H": 0.081, "D": 0.057}}}, "rates": {"about": "Estimates as (kT/h) exp(−barrier/kT), with any zero-point term above, and with no entropy or tunnelling. They are for atoms that already lie as at that end, so the supply of a reactant isn't in them. A barrier under 0.15 eV has none, nor has a path with no top between its ends, or an end that is held or that lies over a dip. The isotope ratio is from the harmonic partition functions of the modes above. An error of 0.1 eV is a factor of 18 at 125 °C, and of 6 at 400 °C.", "forward at 125 °C": {"log10_per_second": {"HSE06": -19.5, "HISS": -22.8, "r²SCAN": -18.8}, "spread_in_decades": 4.0, "rate_over_that_with_D_for_every_moving_H": 1.8}, "forward at 400 °C": {"log10_per_second": {"HSE06": -6.0, "HISS": -8.0, "r²SCAN": -5.6}, "spread_in_decades": 2.4, "rate_over_that_with_D_for_every_moving_H": 1.6}, "reverse at 125 °C": {"log10_per_second": {"HISS": 10.3}, "rate_over_that_with_D_for_every_moving_H": 3.6}, "reverse at 400 °C": {"log10_per_second": {"HISS": 11.6}, "rate_over_that_with_D_for_every_moving_H": 2.2}}, "electrons_in_HSE06": {"gap of SnO, eV": 0.24, "start": {"iao_charges": {"H222": -0.27, "Al122": 1.28, "Al126": 1.26, "Al110": 1.38, "O161": -0.89}}, "top": {"iao_charges": {"H222": 0.18, "Al122": 1.12, "Al126": 0.98, "Al110": 1.33, "O161": -0.81}, "localised orbitals over the valence edge of SnO": [{"eV": -1.39, "spin": "both", "filling": 1.0, "largest_shares": {"H222": 0.27, "Al126": 0.17, "O161": 0.13, "Al122": 0.12}}]}, "end": {"iao_charges": {"H222": 0.34, "Al122": 0.96, "Al126": 0.95, "Al110": 1.32, "O161": -0.76}, "localised orbitals over the valence edge of SnO": [{"eV": -1.39, "spin": "both", "filling": 1.0, "largest_shares": {"Al126": 0.23, "Al122": 0.23, "H222": 0.16, "O185": 0.07}}]}}, "ends_in_HSE06": {"start": [{"atom": "H222", "bonds_angstrom": {"Al126": 1.688, "Al122": 1.827}, "bond_angles_degrees": [138.6]}, {"atom": "Al122", "bonds_angstrom": {"O185": 1.76, "O157": 1.811, "H222": 1.827, "O167": 1.842, "O152": 1.858}}, {"atom": "Al126", "bonds_angstrom": {"H222": 1.688, "O155": 1.804, "O220": 1.81, "O221": 1.818, "O161": 2.149}}, {"atom": "Al110", "bonds_angstrom": {"O192": 1.773, "O186": 1.777, "O152": 1.807, "O213": 1.811}, "bond_angles_degrees": [85.8, 103.5, 106.7, 107.2, 113.7, 133.3]}, {"atom": "O161", "bonds_angstrom": {"Al127": 1.815, "Al142": 1.886, "Al135": 1.958, "Al126": 2.149}, "bond_angles_degrees": [86.6, 94.1, 98.3, 102.1, 108.3, 155.3]}], "end": [{"atom": "H222", "bonds_angstrom": {"O161": 0.991}}, {"atom": "Al122", "bonds_angstrom": {"O185": 1.782, "O157": 1.848, "O167": 1.907, "O152": 1.997}, "bond_angles_degrees": [75.7, 91.9, 92.5, 92.9, 98.0, 167.1]}, {"atom": "Al126", "bonds_angstrom": {"O220": 1.754, "O155": 1.853, "O221": 1.858}, "bond_angles_degrees": [101.2, 104.6, 114.2]}, {"atom": "Al110", "bonds_angstrom": {"O192": 1.771, "O186": 1.788, "O213": 1.819, "O152": 1.824}, "bond_angles_degrees": [85.8, 99.9, 105.3, 113.2, 116.0, 126.6]}, {"atom": "O161", "bonds_angstrom": {"H222": 0.991, "Al142": 1.828, "Al127": 1.876}, "bond_angles_degrees": [114.5, 115.3, 118.1]}]}, "near_atoms_in_HSE06_angstrom": {"start": {"H222": [-1.35, 0.12, 0.38], "O161": [1.05, -0.65, -0.38], "Al126": [-0.84, -1.48, 0.23], "O221": [-0.74, -1.8, -1.56], "O155": [0.37, -2.37, 1.22], "O186": [0.63, 1.51, -2.0], "Al127": [1.98, -1.49, 0.93], "Al110": [-0.39, 2.47, -0.9], "Al142": [2.18, 0.61, -1.21], "O180": [1.99, -0.07, 2.07], "Al135": [1.05, -2.0, -1.8], "Al122": [-2.91, 1.07, 0.35], "O152": [-2.08, 1.87, -1.11], "O151": [2.37, 2.07, -0.08], "O192": [-0.09, 3.24, 0.67], "Al103": [2.6, 1.56, 1.59], "O178": [2.29, -0.82, -2.5], "O220": [-2.39, -2.23, 0.78], "O149": [3.52, -0.55, -0.14], "O185": [-3.22, 0.32, 1.91], "O205": [2.42, -2.89, -0.95], "O157": [-3.29, 2.78, 0.84], "Al100": [-3.51, -1.59, 2.0], "Al112": [3.78, -1.78, -1.46], "Al125": [-0.09, -4.04, 1.84], "Al120": [-3.95, 3.7, -0.56]}, "top, those over 0.1 Å from the start": {"H222": [0.0, 0.0, 0.0], "O161": [1.09, -0.48, -0.37], "Al126": [-1.03, -1.5, 0.27], "Al142": [2.24, 0.68, -1.24], "Al122": [-2.81, 1.02, 0.34], "O220": [-2.49, -2.3, 0.81]}, "end, those over 0.1 Å from the start": {"H222": [0.29, 0.1, 0.0], "O161": [1.14, -0.33, -0.27], "Al126": [-1.09, -1.44, 0.26], "O221": [-0.65, -1.73, -1.52], "O155": [0.33, -2.28, 1.12], "Al110": [-0.5, 2.54, -0.92], "Al142": [2.24, 0.75, -1.25], "Al135": [1.05, -2.1, -1.91], "Al122": [-2.79, 0.95, 0.37], "O152": [-2.26, 2.12, -1.15], "O151": [2.49, 2.15, -0.08], "O220": [-2.51, -2.32, 0.8], "O157": [-3.27, 2.65, 0.92], "Al120": [-3.76, 3.53, -0.6]}}, "other_routes_in_r²SCAN": ["Its top lies 0.02 eV over the given one's."], "run_times": ["r²SCAN relaxation in our DFT code (221 atoms): 80 s on 16 vCPUs (AMD EPYC).", "r²SCAN single point with a search for lower states in our DFT code, 4 runs (221 atoms): 106 to 279 s each on 16 vCPUs (AMD EPYC, Intel Xeon).", "sketches of the reaction's routes from a model of springs: 5 s on 2 vCPUs (AMD EPYC).", "searches for saddles and their ends with a learned potential, and not DFT (221 atoms): 60 s on one shared H100.", "r²SCAN single point in our DFT code, 4 runs (221 atoms): 49 to 140 s each on 16 vCPUs (AMD EPYC, Intel Xeon).", "r²SCAN relaxation of a reaction's end in our DFT code, 8 runs (221 atoms): 81 to 325 s each on 16 vCPUs (AMD EPYC, Intel Xeon).", "r²SCAN elastic band in our DFT code, 2 runs (221 atoms): 1,061 to 1,492 s each on 16 vCPUs (Intel Xeon).", "HSE06 relaxation in our DFT code (221 atoms): 338 s on 16 vCPUs (AMD EPYC).", "HSE06 single point with a search for lower states in our DFT code (221 atoms): 36 s on one H200.", "HSE06 relaxation of a reaction's end in our DFT code, 2 runs (221 atoms): 406 to 531 s each on 16 vCPUs (AMD EPYC, AMD EPYC 9755).", "HSE06 elastic band in our DFT code (221 atoms): 1,683 s on 32 vCPUs (AMD EPYC).", "HSE06 single point with a search for lower states in our DFT code, 3 runs (221 atoms): 601 to 1,093 s each on 32 vCPUs (AMD EPYC, Intel Xeon).", "HISS single point with a search for lower states in our DFT code, 3 runs (221 atoms): 567 to 837 s each on 32 vCPUs (AMD EPYC, Intel Xeon).", "HISS single point with a search for lower states in our DFT code (221 atoms): 60 s on one H200.", "r²SCAN displacements of hydrogen in our DFT code, 3 runs (221 atoms): 199 to 669 s each on 16 vCPUs (AMD EPYC, Intel Xeon)."]}